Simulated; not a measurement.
{"formula": "Ti2Rh3Ir3", "space_group": "Pmmm", "property": "electric field gradients and quadrupole couplings", "method": {"name": "r²SCAN", "program": "dft", "known_error": "These runs use's own PAW data, which differ from the ground state's."}, "notes": ["The gradients are for atoms at rest. Vzz is the tensor's principal value of largest size. A coupling is the size of eQVzz/h, for the isotope's tabulated quadrupole moment Q (Stone, IAEA, INDC(NDS)-0833, 2021). A site's number counts its element's sites in the structure's order.", "Spin–orbit coupling is left out, which can move the gradients at and beside Ir. In our tests it moved some heavy elements' by next to nothing, and Bi's in Bi₂Se₃ by over half."], "caution": "Some of these results are doubtful; see the notes after them.", "structure": {"cell": {"a": 3.833, "b": 3.834, "c": 7.681}, "sites": [["Ti", "2q", 0, 0, 0.2499], ["Rh", "1b", 0.5, 0, 0], ["Rh", "1d", 0.5, 0, 0.5], ["Rh", "1e", 0, 0.5, 0], ["Ir", "1g", 0, 0.5, 0.5], ["Ir", "2t", 0.5, 0.5, 0.25]], "relaxed_in": "r²SCAN", "starting_structure": "a calculated one from the Open Quantum Materials Database"}, "values": {"sites": {"Ti": {"Vzz_1e21_V_per_m2": 0.56, "asymmetry": 0.97, "isotope": "49Ti", "quadrupole_coupling_size_MHz": 3.35, "highest_NQR_line_MHz": 0.646}, "Rh1": {"Vzz_1e21_V_per_m2": -2.64, "asymmetry": 0.57}, "Rh2": {"Vzz_1e21_V_per_m2": -2.36, "asymmetry": 0.3}, "Rh3": {"Vzz_1e21_V_per_m2": -2.55, "asymmetry": 0.19}, "Ir1": {"Vzz_1e21_V_per_m2": -5.79, "asymmetry": 0.48, "Vzz_axis": "along a", "isotope": "191Ir", "quadrupole_coupling_size_MHz": 114, "highest_NQR_line_MHz": 59.3}, "Ir2": {"Vzz_1e21_V_per_m2": -6.59, "asymmetry": 0.18, "Vzz_axis": "along c", "isotope": "191Ir", "quadrupole_coupling_size_MHz": 130, "highest_NQR_line_MHz": 65.4}}}, "ground_state": {"method": "r²SCAN", "program": "dft", "energy_above_hull_meV_per_atom": 1, "magnetic_order": "none"}, "notes_on_the_results": {"notes": ["By Löwdin's projections in the DFT code, Ir1's d orbitals hold 7.91 electrons, and dxy + dx²−y² − (dxz + dyz)/2 − dz² is +0.06, with z along the axis of Vzz; Ir2's d orbitals hold 7.92 electrons, and dxy + dx²−y² − (dxz + dyz)/2 − dz² is +0.06, with z along the axis of Vzz. These counts move charge from anions to cations, so they compare only between sites with like neighbours, and to about 0.03 electron. A positive imbalance makes Vzz more positive, but uneven p orbitals, which aren't counted, often outweigh it.", "The gradient at Ir1 and Ir2 is less sure than the known error says.", "At Ti, Rh1, Rh2 and Rh3, a coarser mesh of k-points may change the gradient by up to a quarter, or by 0.04 × 10²¹ V/m² where it is small.", "Where the asymmetry is near 1, Vzz's sign and axis say little."]}, "run_times": {"this_property": ["r²SCAN single point with electric field gradients (8 atoms, 3,564 k-points): 3.5 min on 4 vCPUs (Intel Xeon).", "r²SCAN single point with electric field gradients on a coarser k-mesh as a check (8 atoms, 1,584 k-points): 55 s on 4 vCPUs (Intel Xeon).", "r²SCAN single point (8 atoms, 800 k-points): 35 s on 4 vCPUs (AMD EPYC).", "Together these used 20 vCPU-minutes."]}}